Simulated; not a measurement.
{"formula": "Ca2Pd6Bi", "space_group": "C2/m", "property": "Bader charges", "method": {"name": "r²SCAN, with Bader's analysis of the density", "program": "our DFT code", "known_error": "In our tests on over 100 crystals, our DFT code's and VASP's mean charges of an element differed by 0.01 e in the median, and by about 0.3 e at most, in perchlorates, where our DFT code's match a calculation with all the electrons."}, "notes": ["A Bader charge is not an oxidation state: in a salt it's usually smaller, and in an alloy it also counts how the atoms share the space.", "Our own script averages the atoms' charges, and gives any maximum of the density on a bond between two like atoms of a non-metal or metalloid to those atoms.", "Electrons between the atoms, as in an electride, count as an atom's unless the density has a maximum there.", "The values leave out spin–orbit coupling."], "values": {"mean_charges_e": {"Ca": 1.42, "Pd": -0.5, "Bi": 0.18}, "mean_basin_volumes_Å3": {"Ca": 13.8, "Pd": 20.9, "Bi": 23.9}}, "structure": {"cell": {"a": 9.91, "b": 5.701, "c": 6.461, "beta": 103.87}, "sites": [["Ca", "4i", 0.3602, 0, 0.1744], ["Pd", "4i", 0.1191, 0, 0.6738], ["Pd", "8j", 0.1406, 0.2628, 0.3269], ["Bi", "2a", 0, 0, 0]], "relaxed_in": "r²SCAN", "starting_structure": "a calculated one from the Alexandria database"}, "ground_state": {"method": "r²SCAN", "program": "our DFT code", "energy_above_hull_meV_per_atom": 46, "magnetic_order": "none"}, "run_times": {"this_property": ["Our DFT code, r²SCAN single point with Bader charges (9 atoms, 480 k-points): 14 s on 16 vCPUs (AMD EPYC)."]}}